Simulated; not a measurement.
{"formula": "LiSn", "space_group": "P2/m", "property": "Mössbauer parameters", "of": {"nucleus": "119Sn"}, "method": {"name": "r²SCAN", "program": "dft", "known_error": "In our tests its isomer shifts missed 27 measured ones by 0.12 mm/s on average, and its splittings were typically a quarter off, and too large for tin(II)."}, "notes": ["The parameters are for atoms at rest. Velocities are for the γ ray of 23.87 keV. The splitting has the sign of eQVzz, for the excited level's tabulated quadrupole moment Q of −132 mb (Stone, IAEA, INDC(NDS)-0833, 2021). A site's number counts its element's sites in the structure's order.", "The isomer shift is against CaSnO₃ or SnO₂, from the density at the nucleus by a straight line that is fitted to the measured shifts of 27 sites. How well it ranks similar crystals hasn't been tested.", "Spin–orbit coupling is left out, which can move the gradients at and beside Sn. In our tests it moved some heavy elements' by next to nothing, and Bi's in Bi₂Se₃ by over half."], "structure": {"cell": {"a": 5.202, "b": 3.174, "c": 7.733, "beta": 104.87}, "sites": [["Li", "1a", 0, 0, 0], ["Li", "2m", 0.2247, 0, 0.6732], ["Sn", "1e", 0.5, 0.5, 0], ["Sn", "2n", 0.2667, 0.5, 0.3404]], "relaxed_in": "r²SCAN", "starting_structure": "a measured one from the Crystallography Open Database"}, "values": {"sites": {"Sn1": {"isomer_shift_mm_per_s": 2.3, "quadrupole_splitting_mm_per_s": 1.13, "Vzz_1e21_V_per_m2": -13.5, "asymmetry": 0.24, "Vzz_axis": "at 48° to its shortest bond (to Li)"}, "Sn2": {"isomer_shift_mm_per_s": 2.32, "quadrupole_splitting_mm_per_s": 0.54, "Vzz_1e21_V_per_m2": -6.11, "asymmetry": 0.62, "Vzz_axis": "at 34° to its shortest bond (to Li)"}}, "mean_isomer_shift_mm_per_s": 2.31}, "ground_state": {"method": "r²SCAN", "program": "dft", "energy_above_hull_meV_per_atom": 0, "magnetic_order": "none"}, "notes_on_the_results": {"notes": ["By Löwdin's projections, Sn1's valence shell holds 1.58 s and 3.07 p electrons, of which the p orbital along the axis of Vzz holds 1.27 electrons, and the two across it 0.90 each on average; Sn2's valence shell holds 1.57 s and 3.00 p electrons, of which the p orbital along the axis of Vzz holds 1.10 electrons, and the two across it 0.95 each on average. These counts move charge from anions to cations, so they compare only between sites with like neighbours, and to about 0.03 electron. In our tests such counts followed large changes of a gradient, but not always those of about 10%. In a few test crystals an s electron was worth about +3.6 mm/s of shift, and a p electron −0.4."]}, "run_times": {"this_property": ["r²SCAN single point with electric field gradients, 2 runs (6 atoms): 9 s (1,512 k-points) and 15 s (3,168 k-points) on 16 vCPUs (AMD EPYC).", "r²SCAN single point (6 atoms, 700 k-points): 21 s on 4 vCPUs (AMD EPYC).", "Together these used 7.8 vCPU-minutes."]}}